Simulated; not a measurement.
{"formula": "CsCa(N3)3·H2O", "space_group": "P-1", "property": "Seebeck coefficient against doping and temperature", "of": {"carriers": "electrons"}, "method": {"name": "Boltzmann equation at a constant relaxation time, on r²SCAN's bands with spin–orbit coupling", "program": "The DFT code and BoltzTraP2 26.3.1", "known_error": "In our only tests with gaps over 1 eV in r²SCAN, on three oxides and TiCoSb, whose gaps reach 2.2 eV, it fell short of all 14 measured coefficients, typically by a third. Our checks add no k-points between the lines that a note describes, so a value can occasionally be off by several times what they show, above all where many bands cross near an edge, as in a supercell."}, "notes": ["Each mass is that of one parabolic band with as many electrons and the same conductivity or Seebeck coefficient.", "While one sign of carrier conducts, the coefficient depends on how the relaxation time changes with energy, and not on its length. The second set of values has scattering in proportion to the density of states, which in doped crystals missed measurements by more, nearly always falling short, and sometimes had the wrong sign.", "The highest power factor is sought among the dopings of 10¹⁷ to 10²¹ per cm³ that give the coefficient the carriers' own sign, and leave the Fermi level within 0.5 eV of the gap.", "Doping only moves the Fermi level in the static crystal's bands, which is crude at 10²¹ per cm³. Phonon drag and polarons are left out, and whether the crystal can be so doped or so heated isn't calculated.", "The remaining notes are on the crystal's structure and ground state.", "r²SCAN makes azides too stable beside N₂. So an azide can seem stable though the real one would release energy by giving off N₂.", "The gap in r²SCAN is typically 20 to 30% too narrow, by our tests."], "caution": "Some of these results are doubtful; see the notes after them.", "values": {"net_doping_per_cm3": [1e+18, 1e+19, 1e+20, 1e+21], "seebeck_coefficient_microvolt_per_K": {"300 K": [-645, -447, -249, -60], "600 K": [-696, -498, -299, -99], "900 K": [-726, -527, -328, -129]}, "seebeck_coefficient_with_scattering_by_density_of_states_microvolt_per_K": {"300 K": [-637, -439, -240, -46], "600 K": [-681, -483, -283, -77], "900 K": [-706, -508, -309, -105]}, "seebeck_coefficient_by_axis_microvolt_per_K": {"best conducting": {"300 K": [-646, -448, -250, -62], "600 K": [-697, -498, -300, -99], "900 K": [-725, -526, -328, -127]}, "second": {"300 K": [-642, -443, -245, -54], "600 K": [-690, -492, -293, -92], "900 K": [-722, -524, -325, -128]}, "third": {"300 K": [-649, -450, -253, -72], "600 K": [-717, -519, -321, -135], "900 K": [-762, -564, -366, -175]}}, "conductivity_over_relaxation_time_1e18_per_ohm_m_s": {"300 K": [0.012, 0.12, 1.2, 10], "600 K": [0.01, 0.1, 1.0, 8.6], "900 K": [0.0085, 0.085, 0.84, 7.1]}, "conductivity_over_relaxation_time_by_axis_1e18_per_ohm_m_s": {"best conducting": {"300 K": [0.028, 0.28, 2.7, 25], "600 K": [0.024, 0.24, 2.4, 20], "900 K": [0.02, 0.2, 2.0, 16]}, "second": {"300 K": [0.0071, 0.071, 0.71, 5.9], "600 K": [0.0059, 0.059, 0.58, 4.7], "900 K": [0.0048, 0.048, 0.47, 3.8]}, "third": {"300 K": [0.001, 0.01, 0.1, 0.96], "600 K": [0.00097, 0.0097, 0.097, 0.92], "900 K": [0.00092, 0.0092, 0.091, 0.87]}}, "fermi_level_above_the_conduction_band_bottom_eV": {"300 K": [-0.14, -0.08, -0.02, 0.1], "600 K": [-0.32, -0.2, -0.08, 0.08], "900 K": [-0.52, -0.34, -0.16, 0.05]}, "conductivity_mass_in_electron_masses": {"300 K": [2.4, 2.4, 2.4, 2.7], "600 K": [2.7, 2.7, 2.8, 3.3], "900 K": [3.3, 3.3, 3.4, 4.0]}, "seebeck_mass_in_electron_masses": {"300 K": [3.2, 3.2, 3.1, 2.1], "600 K": [2.4, 2.4, 2.3, 1.8], "900 K": [2.0, 2.0, 2.0, 1.7]}, "highest_power_factor_over_relaxation_time_1e10_W_per_m_K2_s": {"300 K": 8.5, "600 K": 12, "900 K": 14}, "doping_at_that_power_factor_per_cm3": {"300 K": 2e+20, "600 K": 4e+20, "900 K": 5e+20}, "seebeck_coefficient_at_that_power_factor_microvolt_per_K": {"300 K": -174, "600 K": -186, "900 K": -192}, "gap_of_these_bands_eV": 4.5}, "structure": {"cell": {"a": 6.835, "b": 7.569, "c": 8.793, "alpha": 71.24, "beta": 82.72, "gamma": 80.39}, "sites": [["Cs", "2i", 0.2424, 0.1806, 0.0956], ["Ca", "2i", 0.3097, 0.1871, 0.6], ["O", "2i", 0.1075, 0.4019, 0.7208], ["N", "2i", 0.0408, 0.8172, 0.4472], ["N", "2i", 0.1852, 0.8664, 0.4661], ["N", "2i", 0.2297, 0.6192, 0.893], ["N", "2i", 0.2559, 0.7743, 0.8705], ["N", "2i", 0.2799, 0.9313, 0.8504], ["N", "2i", 0.3077, 0.436, 0.3387], ["N", "2i", 0.3326, 0.9187, 0.4826], ["N", "2i", 0.3905, 0.5704, 0.2908], ["N", "2i", 0.4709, 0.7044, 0.2421], ["H", "2i", 0.026, 0.5419, 0.3113], ["H", "2i", 0.1565, 0.4909, 0.7612]], "relaxed_in": "r²SCAN", "starting_structure": "a measured one from the Crystallography Open Database"}, "ground_state": {"method": "r²SCAN", "program": "dft", "energy_above_hull_meV_per_atom": 206, "magnetic_order": "none"}, "notes_on_the_results": {"notes": ["The bands have a gap of 4.50 eV, against a gap of 4.50 eV without spin–orbit coupling.", "Within 0.3 eV of their bottom, the conduction bands have minima at the zone-boundary point k = (0.5, 0.5, 0.5) (one valley). Here k is in the reciprocal axes of the conventional cell. Valleys with a barrier of under 15 meV between them count as one. Where two bands cross, the interpolation can make the crossing look like a valley.", "The sums count the calculated bands' states within 1.2 eV of the band edges, with BoltzTraP2's limit on the Fermi function's argument (fd._FD_XMAX) set to 60. For the second set, our script finds the mean squared velocity at each energy in bins of 0.005 meV, on up to eight randomly shifted k-meshes.", "BoltzTraP2 interpolated the bands from 1,035 k-points that symmetry leaves distinct, and misses further points near the edges by about 1 meV. The crystal's lattice planes lie up to 8.3 Å apart, so each k-point near a band edge was put on a line of 16 across the zone, at right angles to those planes. As a check, the sums were repeated with lines of half as many, and with a Fourier series that is smoother from one line to the next, each time with other random shifts. That changes the given tables of Seebeck coefficients and conductivities by 2% or less, with a coefficient's size taken as at least 86 μV/K and at most 500.", "The values without an axis are for grains of all orientations side by side. In so low a symmetry the axes are the conductivity's principal ones, which are found anew at each doping and temperature. It can conduct under 5% as well along the third as it does at best, so the coefficient there is of little use."]}, "run_times": {"this_property": ["r²SCAN+SOC single point with band energies, 3 runs (28 atoms, 24 k-points): from 22 s (bands at 7 k-points) to 3.2 min (bands at 164 k-points) on 16 vCPUs (Intel Xeon), summing to 4.9 min.", "r²SCAN+SOC single point with band energies, 4 runs (28 atoms, 24 k-points): from 3.4 min (bands at 211 k-points) to 6.9 min (bands at 212 k-points) on 16 vCPUs (Intel Xeon), summing to 20 min.", "BoltzTraP2, band interpolation and Boltzmann transport, 3 runs (28 atoms, 21 bands): from 22 s (519 irreducible k-points) to 27 s (1,035 irreducible k-points) on 4 vCPUs (AMD EPYC), summing to 73 s.", "BoltzTraP2, band interpolation and search for valleys (28 atoms, 21 bands, 194 irreducible k-points): 3 s on 4 vCPUs (Intel Xeon).", "Together these used 6.8 vCPU-hours."]}}